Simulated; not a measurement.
{"material": "amorphous SiO₂/largely crystalline HfO₂ with an oxide layer of 75% Tb and 25% Ca", "family": "dipole layers between amorphous silica and largely crystalline hafnia", "design": {"dopant": "Tb", "codopant": "Ca", "share": 25}, "added_cations_1e14_per_cm2": {"Ca": 1.81, "Tb": 5.44}, "method": "Learned potentials made this structure. NEP89 quenched the two films, and PET-MAD relaxed them, and then, with every mass set to 25 u, melted the middle of the stack at 5000 K, held it at 3200 K for 4.5 ps, cooled it to 1400 K in 9 ps and then to 100 K, and relaxed it. r²SCAN in our DFT code at 500 eV (PAW, Γ point, dipole correction) then relaxed it for up to 12 steps, towards 0.12 eV/Å. Atoms tagged 0 stayed where the potentials put them, and those tagged 2 moved as one body. The undoped stacks' and crystalline oxides' values were calculated beforehand in our DFT code, with the same PAW files. A threshold shift is the vacuum step of a blank, which is the same stack with a layer of HfO₂, less this stack's. The learned potential is poor for open 4f shells, so it melted Y in place of Tb, and only the DFT relaxation tells the two apart. There Tb is trivalent, with its 4f electrons held in the core, so their levels are left out of the gap.", "check_against_measurements": "This method missed its check: for six elements, differences between mean shifts were 0.32 V off, where 0.25 was allowed and predicting no change gives 0.44. That supports a large change's direction, and not its size. The other quantities are unchecked. No measured shift was compared for Ca. No measured shift was compared for Tb.", "limits": "There is no silicon channel, gate metal or fixed charge, and the layer was put at the interface by hand. The potentials have no explicit long-range electrostatics. PET-MAD's energies favour large dipoles more than r²SCAN's do, so it probably exaggerates differences between layers. The slab's free faces can set its gap. The melt's height is fixed by an assumed volume for each oxide, which the added thickness mostly repeats.", "note": "This is one small glass. Its step scatters from glass to glass by 0.6 to 1.2 V, depending on the layer, so only the mean of many is a prediction. A state's shares are as our DFT code divides it among the atoms, and another division would give other shares.", "caution": "Some of these results are doubtful; see the notes after them.", "zero_of_the_shifts": "The blank only adds HfO₂ to HfO₂, which should shift nothing, yet its vacuum step lies 0.26 ± 0.05 V from that of the stack with no layer, for an unknown cause. So the zero of these shifts is unsure by about that much, and those from the blank were mostly more negative than the measured ones.", "threshold_shift_of_all_cells_V": {"mean": -0.544, "standard_error": 0.074, "cells": 127, "mean_from_the_stack_with_no_layer": -0.282}, "r2SCAN": {"vacuum_step_hafnia_less_silica_eV": -0.559, "slab_gap_eV": 4.063, "highest_filled_state_shares": {"O": 0.94, "Si": 0.0, "Hf": 0.05, "Tb": 0.01, "Ca": 0.0}, "lowest_empty_state_shares": {"O": 0.51, "Si": 0.04, "Hf": 0.32, "Tb": 0.12, "Ca": 0.01}, "threshold_shift_V": -1.295, "largest_force_left_eV_per_angstrom": 0.11, "dopants": {"Ca": {"effective_coordination_number": 5.73, "oxygen_bond_angstrom": 2.385, "share_of_its_oxygens_on_Si": 0.75, "share_of_its_oxygens_on_Hf": 0.42}, "Tb": {"effective_coordination_number": 5.1, "oxygen_bond_angstrom": 2.278, "share_of_its_oxygens_on_Si": 0.43, "share_of_its_oxygens_on_Hf": 0.57}}, "Si_O_Si_bridges": 40, "oxygens_on_one_Si": 16, "O_O_bonds": 0}, "structure_from_the_learned_potentials": {"cell_angstrom": [10.5, 10.5, 29.0], "elements": "O O O O O O O O O O Si O O Si O Si O Si Si Si O O Si O Si Si O O O O O O O O O Si Si Si Si O O O O Si Si Si Si O O O O O O Si O Si Si Si O Si Si O O O Si O O O O O O O Hf O O Hf O O O Hf Hf O Hf O Hf Hf Hf Hf O Hf O O Hf O O O Hf Hf Hf O O O O O O O O O O O O Hf Hf O Hf Hf O O O Hf O O Hf O O O O O Hf O O O O O O Hf O O Hf O O O O Hf O Tb Tb O O Tb Ca O O Ca Tb O O Tb O O Tb O O", "tags": "0000001010011001100101110011100000010111111100110101001010111010101111111112112222111122112121221122222111122212112212111111212121221221221122221111111111111111111", "positions_angstrom": [[5.554, 1.892, 6.203], [6.562, 4.452, 5.694], [10.26, 9.547, 7.64], [0.335, 1.472, 8.759], [4.855, 10.169, 7.567], [3.696, 0.195, 5.226], [9.942, 6.566, 12.937], [0.95, 10.071, 5.313], [2.452, 10.194, 12.231], [6.982, 8.707, 7.668], [5.445, 3.518, 6.497], [4.919, 8.295, 13.35], [4.039, 1.673, 12.031], [2.313, 3.588, 6.13], [0.058, 5.784, 7.906], [3.546, 7.26, 9.619], [3.627, 5.86, 13.148], [0.138, 5.9, 6.291], [1.889, 1.726, 8.362], [4.011, 7.168, 14.091], [4.656, 7.613, 8.472], [2.118, 6.58, 9.226], [8.963, 1.444, 13.945], [7.661, 3.695, 10.094], [2.177, 0.62, 5.687], [10.296, 10.442, 8.969], [8.164, 4.907, 12.453], [1.391, 2.301, 11.735], [9.26, 5.006, 15.036], [8.821, 9.131, 5.61], [3.919, 3.954, 6.039], [5.776, 3.847, 8.087], [0.394, 7.495, 5.941], [2.238, 0.575, 7.295], [6.264, 9.827, 5.427], [8.482, 10.257, 11.507], [7.304, 8.705, 6.055], [2.928, 2.418, 11.161], [0.618, 5.906, 9.404], [2.611, 7.887, 14.565], [8.951, 0.212, 9.925], [6.685, 5.801, 10.111], [1.222, 7.962, 11.844], [4.15, 5.16, 11.791], [7.601, 5.665, 6.137], [6.919, 4.729, 8.891], [7.031, 4.748, 11.328], [7.036, 10.224, 12.172], [7.612, 5.646, 7.759], [0.472, 4.46, 10.084], [9.173, 5.46, 5.69], [9.247, 1.034, 12.321], [2.057, 3.175, 7.678], [10.387, 9.056, 6.097], [0.883, 9.808, 9.982], [5.102, 0.3, 6.083], [2.428, 9.156, 15.545], [5.566, 8.991, 8.433], [10.078, 6.883, 10.219], [1.885, 9.233, 11.132], [8.743, 5.839, 13.746], [7.103, 7.134, 5.6], [3.224, 8.703, 10.343], [1.957, 2.213, 5.264], [10.182, 7.542, 11.699], [1.336, 4.87, 5.78], [5.764, 9.525, 9.91], [3.188, 8.95, 16.986], [3.222, 4.021, 11.147], [9.21, 8.841, 11.788], [2.84, 1.741, 9.652], [5.627, 4.482, 12.064], [4.626, 0.07, 16.687], [1.568, 1.69, 20.146], [8.349, 7.127, 20.123], [1.355, 7.203, 22.241], [3.268, 0.004, 15.112], [6.404, 4.106, 18.225], [8.354, 5.838, 23.717], [10.105, 4.538, 23.346], [4.857, 1.954, 22.244], [4.857, 5.835, 23.713], [10.213, 4.99, 19.805], [8.307, 1.59, 20.065], [6.584, 2.433, 15.672], [4.762, 7.775, 17.96], [6.603, 9.787, 23.343], [6.607, 4.542, 23.344], [8.308, 2.875, 16.631], [6.508, 5.641, 19.682], [6.603, 8.314, 21.951], [1.169, 9.842, 19.246], [1.354, 1.952, 22.245], [3.117, 3.958, 18.106], [1.353, 8.643, 23.766], [8.353, 0.585, 23.72], [2.959, 0.271, 19.624], [10.359, 1.035, 19.321], [10.103, 9.789, 23.344], [3.106, 3.064, 21.96], [10.105, 3.064, 21.958], [8.352, 8.644, 23.763], [4.858, 3.394, 23.77], [1.23, 6.875, 20.063], [10.025, 3.142, 18.708], [1.894, 4.152, 15.547], [4.71, 9.597, 19.015], [4.851, 0.585, 23.716], [10.105, 8.314, 21.954], [3.105, 8.316, 21.954], [3.474, 1.254, 17.931], [8.354, 7.202, 22.239], [2.978, 5.447, 19.67], [4.569, 6.462, 15.455], [4.854, 7.203, 22.239], [3.106, 4.538, 23.346], [1.479, 4.296, 20.126], [1.355, 5.834, 23.714], [4.769, 4.429, 20.017], [3.484, 4.88, 16.317], [5.807, 0.728, 15.196], [3.304, 6.378, 17.827], [9.747, 10.121, 16.476], [8.191, 4.435, 19.996], [8.356, 3.395, 23.77], [6.51, 6.715, 17.944], [10.102, 5.786, 21.758], [0.879, 9.558, 15.552], [8.355, 1.952, 22.246], [4.825, 1.595, 20.136], [1.354, 3.392, 23.774], [3.097, 0.536, 21.759], [9.341, 8.236, 16.912], [3.105, 5.787, 21.76], [10.1, 0.536, 21.761], [4.725, 2.907, 18.582], [4.854, 8.643, 23.767], [6.602, 0.537, 21.76], [7.992, 2.961, 18.623], [4.854, 7.024, 19.999], [1.352, 0.584, 23.718], [6.606, 5.787, 21.756], [6.607, 3.065, 21.957], [3.103, 9.79, 23.344], [5.857, 8.99, 16.668], [10.098, 8.077, 19.096], [0.005, 3.42, 16.296], [8.625, 0.097, 14.858], [4.252, 6.327, 10.699], [10.049, 2.763, 10.779], [2.002, 1.312, 13.743], [7.745, 6.933, 14.405], [8.952, 10.084, 18.624], [6.788, 9.083, 14.433], [4.8, 10.038, 11.746], [0.137, 1.195, 17.308], [10.362, 2.035, 14.487], [8.282, 6.449, 16.602], [9.904, 5.819, 18.013], [4.912, 3.431, 16.131], [6.724, 10.493, 19.572], [7.694, 2.435, 13.991], [6.295, 1.477, 17.809]]}, "structure_after_r2SCAN": {"cell_angstrom": [10.5, 10.5, 29.0], "elements": "O O O O O O O O O O Si O O Si O Si O Si Si Si O O Si O Si Si O O O O O O O O O Si Si Si Si O O O O Si Si Si Si O O O O O O Si O Si Si Si O Si Si O O O Si O O O O O O O Hf O O Hf O O O Hf Hf O Hf O Hf Hf Hf Hf O Hf O O Hf O O O Hf Hf Hf O O O O O O O O O O O O Hf Hf O Hf Hf O O O Hf O O Hf O O O O O Hf O O O O O O Hf O O Hf O O O O Hf O Tb Tb O O Tb Ca O O Ca Tb O O Tb O O Tb O O", "tags": "0000001010011001100101110011100000010111111100110101001010111010101111111112112222111122112121221122222111122212112212111111212121221221221122221111111111111111111", "positions_angstrom": [[5.554, 1.892, 6.203], [6.562, 4.452, 5.694], [10.26, 9.547, 7.64], [0.335, 1.472, 8.759], [4.855, 10.169, 7.567], [3.696, 0.195, 5.226], [10.114, 6.362, 12.781], [0.95, 10.071, 5.313], [2.501, 10.304, 12.148], [6.982, 8.707, 7.668], [5.445, 3.518, 6.497], [5.083, 8.046, 13.182], [4.186, 1.692, 11.997], [2.313, 3.588, 6.13], [0.058, 5.784, 7.906], [3.602, 7.232, 9.65], [3.803, 5.538, 13.128], [0.138, 5.9, 6.291], [1.889, 1.726, 8.362], [4.178, 6.944, 13.93], [4.656, 7.613, 8.472], [2.225, 6.502, 9.191], [9.107, 1.193, 13.71], [7.669, 3.595, 9.948], [2.177, 0.62, 5.687], [10.296, 10.442, 8.969], [8.481, 4.552, 12.214], [1.573, 2.411, 11.769], [9.49, 4.674, 14.767], [8.821, 9.131, 5.61], [3.919, 3.954, 6.039], [5.776, 3.847, 8.087], [0.394, 7.495, 5.941], [2.238, 0.575, 7.295], [6.264, 9.827, 5.427], [8.496, 10.084, 11.364], [7.304, 8.705, 6.055], [3.066, 2.381, 11.092], [0.718, 5.874, 9.358], [2.721, 7.608, 14.227], [8.874, -0.025, 9.788], [6.812, 5.76, 10.16], [1.2, 8.084, 11.91], [4.332, 5.028, 11.688], [7.601, 5.665, 6.137], [6.919, 4.729, 8.891], [7.183, 4.572, 11.241], [7.092, 10.137, 12.105], [7.612, 5.646, 7.759], [0.594, 4.447, 10.064], [9.173, 5.46, 5.69], [9.414, 0.779, 12.115], [2.057, 3.175, 7.678], [10.387, 9.056, 6.097], [0.895, 9.816, 9.971], [5.102, 0.3, 6.083], [2.542, 8.914, 15.154], [5.566, 8.991, 8.433], [10.221, 6.891, 10.151], [1.907, 9.287, 11.123], [8.96, 5.529, 13.526], [7.103, 7.134, 5.6], [3.225, 8.646, 10.382], [1.957, 2.213, 5.264], [10.248, 7.486, 11.645], [1.336, 4.87, 5.78], [5.752, 9.52, 9.91], [3.325, 8.632, 16.575], [3.471, 3.948, 10.889], [9.093, 8.617, 11.764], [2.872, 1.663, 9.624], [5.813, 4.373, 12.037], [4.808, -0.307, 16.303], [1.685, 1.243, 19.72], [8.491, 6.67, 19.671], [1.453, 6.732, 21.808], [3.425, -0.274, 14.736], [6.45, 3.646, 17.778], [8.453, 5.366, 23.283], [10.203, 4.067, 22.912], [4.956, 1.482, 21.811], [4.956, 5.363, 23.28], [10.298, 4.528, 19.397], [8.373, 1.139, 19.663], [6.686, 2.093, 15.295], [4.836, 7.332, 17.481], [6.701, 9.315, 22.91], [6.706, 4.07, 22.91], [8.432, 2.509, 16.268], [6.533, 5.166, 19.258], [6.702, 7.843, 21.518], [1.271, 9.404, 18.833], [1.452, 1.481, 21.812], [3.218, 3.567, 17.613], [1.452, 8.172, 23.333], [8.451, 0.114, 23.287], [3.069, -0.195, 19.194], [10.451, 0.622, 18.961], [10.201, 9.317, 22.911], [3.204, 2.592, 21.526], [10.204, 2.593, 21.524], [8.45, 8.172, 23.33], [4.957, 2.923, 23.337], [1.349, 6.42, 19.65], [10.086, 2.675, 18.394], [2.085, 3.594, 15.07], [4.788, 9.14, 18.621], [4.95, 0.113, 23.282], [10.203, 7.842, 21.52], [3.203, 7.844, 21.52], [3.576, 0.84, 17.519], [8.453, 6.731, 21.805], [3.045, 5.034, 19.237], [4.708, 6.309, 15.344], [4.952, 6.731, 21.806], [3.204, 4.067, 22.913], [1.576, 3.841, 19.669], [1.454, 5.362, 23.281], [4.826, 3.96, 19.603], [3.583, 4.507, 15.871], [5.94, 0.381, 14.778], [3.302, 5.994, 17.415], [9.879, 9.736, 16.165], [8.248, 4.013, 19.543], [8.454, 2.924, 23.337], [6.574, 6.265, 17.559], [10.2, 5.314, 21.325], [0.997, 9.294, 15.182], [8.453, 1.48, 21.812], [4.937, 1.135, 19.708], [1.453, 2.92, 23.34], [3.196, 0.065, 21.326], [9.541, 7.802, 16.54], [3.203, 5.316, 21.326], [10.199, 0.064, 21.327], [4.78, 2.468, 18.184], [4.953, 8.171, 23.334], [6.7, 0.065, 21.326], [8.05, 2.514, 18.232], [4.908, 6.553, 19.564], [1.45, 0.112, 23.285], [6.705, 5.315, 21.323], [6.706, 2.594, 21.523], [3.202, 9.318, 22.911], [6.062, 8.642, 16.345], [10.248, 7.666, 18.722], [0.149, 3.154, 16.105], [8.756, -0.146, 14.616], [4.354, 6.32, 10.735], [10.157, 2.913, 11.063], [2.255, 1.473, 13.774], [7.84, 6.511, 14.134], [9.062, 9.668, 18.226], [7.03, 8.739, 14.107], [4.846, 10.019, 11.798], [0.267, 0.81, 16.96], [10.466, 1.869, 14.214], [8.403, 6.039, 16.323], [10.102, 5.25, 17.544], [5.015, 3.125, 15.594], [6.808, 10.009, 19.146], [7.827, 2.18, 13.655], [6.363, 1.067, 17.377]]}, "notes_on_the_results": {"known_limit": "Where our DFT code holds a lanthanide's 4f shell in the core, it uses pslibrary's PAW files with an added f projector. That projector was set by agreement with VASP, so a repeat in VASP isn't wholly independent. "}, "run_times": ["melt and quench of 2 cells with the learned potential PET-MAD, 64 runs (163 atoms): 2,043 to 5,479 s each on 4 vCPUs (AMD EPYC, Intel Xeon).", "r²SCAN relaxation in our DFT code, 127 runs (163 atoms): 131 to 1,026 s each on 16 vCPUs (AMD EPYC, Intel Xeon).", "HSE06 single point in our DFT code, 4 runs (163 atoms): 568 to 912 s each on 16 vCPUs (AMD EPYC, Intel Xeon)."]}